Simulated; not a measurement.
{"formula": "ZnSiAsP", "space_group": "I2_12_12_1", "property": "piezoelectric response", "method": {"name": "r²SCAN, from the Berry phases and stresses of strained cells, the Born charges and the vibrations at Γ, at 0 K", "program": "dft", "known_error": "In our tests of r²SCAN on three crystals like wurtzite, d₃₃ was 2 to 20% from the measured one, and a soft crystal's coefficients, or those whose electrons' and atoms' parts largely cancel, can be much further off."}, "notes": ["The coefficients are the independent ones of one domain, in Voigt's notation, with x along a and y in the plane of a and b. e is for a held strain, and d for a free crystal.", "The remaining notes are on the crystal's structure and ground state.", "The gap in r²SCAN is typically 20 to 30% too narrow, by our tests."], "caution": "Some of these results are doubtful; see the notes after them.", "structure": {"cell": {"a": 5.471, "b": 5.51, "c": 10.693}, "sites": [["Zn", "4c", 0, 0.25, 0.1175], ["Si", "4c", 0, 0.25, 0.6213], ["As", "4a", 0.2601, 0, 0.25], ["P", "4b", 0.25, 0.5197, 0]], "relaxed_in": "r²SCAN", "starting_structure": "a calculated one from the Materials Project"}, "values": {"largest_longitudinal_e_C_per_m2": 0.08, "largest_longitudinal_d_pC_per_N": 0.6, "largest_shear_d_pC_per_N": 1.8, "size_of_hydrostatic_d_pC_per_N": 0.0, "largest_longitudinal_g_mV_m_per_N": 5.4, "largest_thickness_coupling_k2_percent": 0.0, "largest_shear_thickness_coupling_k2_percent": 0.1, "largest_clamped_film_e31f_C_per_m2": 0.12, "largest_harvesting_figure_GPa": 0.1, "e_C_per_m2": {"e14": 0.04, "e25": 0.04, "e36": 0.12}, "d_pC_per_N": {"d14": 0.6, "d25": 0.5, "d36": 1.8}, "elastic_constants_GPa": {"C11": 135, "C12": 57.1, "C13": 61.9, "C22": 135, "C23": 61.9, "C33": 133, "C44": 70.6, "C55": 69.4, "C66": 67.7}}, "ground_state": {"method": "r²SCAN", "program": "dft", "energy_above_hull_meV_per_atom": 8, "magnetic_order": "none"}, "notes_on_the_results": {"notes": ["The longitudinal e is largest in size along (x, y, z) = (0.58, 0.58, 0.58), at +0.08 C/m². Of that, +0.75 comes from the electrons with the atoms held, and −0.67 from the atoms' shifts.", "A plate's most nearly longitudinal thickness vibration has a coupling k² of under 0.1%, however the plate is cut. A shear thickness vibration's k² is up to 0.1%, with the normal along (x, y, z) = (0.71, 0.00, 0.70).", "In a film that its substrate holds in the plane, the transverse coefficient e₃₁,f, which is the charge on its faces for a stretch in the plane, is up to 0.12 C/m² in size, with the film's normal along c. The harvesting figure e₃₁,f²/ε is up to 0.1 GPa, with the normal along c, where the film's relative permittivity is 11.9.", "In size, the largest longitudinal d is 0.6 pC/N, along (x, y, z) = (0.58, 0.58, 0.58). The largest voltage coefficient g of a plate with electrodes on its faces, which is d over the free crystal's permittivity, both along its normal, is 5.4 mV m/N, along (x, y, z) = (0.58, 0.58, 0.58). The largest shear coefficient of any cut is 1.8 pC/N in size, with the field along c, and the shear in the plane normal to the field. The crystal isn't polar, so an equal pressure on all sides gives no polarisation.", "The electrons' and the atoms' parts largely cancel, so e and the figures that follow from it are rough."]}, "run_times": {"this_property": ["r²SCAN DFPT Γ-point phonons, permittivity and Born charges with their ground state (8 atoms, 128 k-points, 128-point k-mesh for the field's response in a reduced basis): 2.8 min on 16 vCPUs (AMD EPYC).", "r²SCAN single point with Berry-phase polarisation, 7 runs (8 atoms, 6×6×6 k-mesh): 23 to 31 s each on 4 vCPUs (AMD EPYC), summing to 3.1 min.", "Together these used 57 vCPU-minutes."]}}